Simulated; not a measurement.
{"material": "amorphous Si₀.₈Sn₀.₂O₂ on 4H-SiC", "family": "amorphous insulators on GaN and silicon carbide", "design": {"channel": "4H-SiC", "host": "Si", "guest": "Sn", "share": 0.2, "nitrogen": 0}, "what": "one cell of amorphous Si₀.₈Sn₀.₂O₂", "formula": "Sn8O80Si32", "method": "Quenched from the melt with the learned potential PET-MAD, which also gave the vibrations, and relaxed with its cell in r²SCAN (our DFT code). The gap with vibrations is from one snapshot, so its difference from the gap at rest is noisy. A gap is at Γ. It passes over one filled level for every 20 anions, and up to as many empty ones that are spread over fewer than ten atoms. The optical permittivity is from r²SCAN in VASP.", "check_against_measurements": {"summary": "Barriers for holes were compared with 18 photoemission values from three groups, mostly of simple oxides on GaN. A change of insulator within one group's values was 0.63 eV off, against 1.03 eV for predicting no change, but among the metal oxides alone it was hardly better than predicting no change. Barriers for electrons failed the same check (1.6 eV off, no better than no change), and oxynitrides, the interface's own dipole and the other properties are unchecked.", "properties": {"barrier for holes": {"bar": "missed, with an error in a change of 0.63 eV, where 0.5 was allowed and predicting no change gives 1.03", "least_change_taken_as_resolved": "0.65 eV"}}, "failed": {"barrier for electrons": "an error in a change of 1.63 eV, against a bar of 0.50 and 1.60 for predicting no change"}}, "known_limit": "Against 12 measured cases on GaN and SiC, ten of this method's conduction edges were within about 0.8 eV, as often high as low. MgO's was about 3 eV too low, and that of an oxide of Al and Ti 1.5 eV too high. So a change in the barrier for electrons between insulators was no better than predicting none.", "caveats": ["By our own rule, a cell is partly crystallised if its cations' strongest Bragg peak is over half a perfect crystal's. Glassy ones have 0.15 to 0.4 of it, and some lie between.", "The hybrid's gaps of these glasses can miss those of real films by about 2 eV either way. Silica's is 9.9 eV against a measured 8.9 (Afanas'ev and Stesmans, 2000), and MgO's barriers on GaN are 2.3 eV for holes and 0.1 for electrons, against a measured 1.2 and 2.8 (Supardan and colleagues, 2019)."], "quench_ps": 13.8, "partly_crystallised": false, "density_g_cm3": 2.654, "optical_permittivity_zz": 2.221, "gap_ev": {"r2scan": 3.852, "hse06": 5.033, "dielectric_dependent_pbe0": 7.925, "dielectric_dependent_pbe0_with_vibrations": 7.501}, "cations": {"Si": {"anions_around": 4.031, "median_bond_angstrom": 1.622}, "Sn": {"anions_around": 5.125, "median_bond_angstrom": 1.982}}, "largest_force_left_ev_angstrom": 0.029, "structure_from_learned_potential": {"lattice_angstrom": [[12.538, 0.0, 0.0], [0.0, 12.538, 0.0], [0.0, 0.0, 12.538]], "sites_fractional": [["O", 0.2489, 0.9124, 0.345], ["O", 0.193, 0.5267, 0.3349], ["O", 0.8265, 0.5265, 0.9202], ["O", 0.6541, 0.4103, 0.899], ["Si", 0.5947, 0.4349, 0.4042], ["O", 0.4468, 0.6441, 0.8635], ["Si", 0.1795, 0.3805, 0.5764], ["O", 0.9506, 0.8505, 0.3898], ["Si", 0.1174, 0.228, 0.0139], ["O", 0.523, 0.5296, 0.3525], ["O", 0.2722, 0.041, 0.5009], ["O", 0.2595, 0.7818, 0.9204], ["Si", 0.458, 0.6294, 0.4045], ["O", 0.1213, 0.9, 0.5321], ["Si", 0.6792, 0.681, 0.6869], ["O", 0.4235, 0.1279, 0.0154], ["Si", 0.5575, 0.4602, 0.6521], ["Si", 0.1893, 0.0862, 0.842], ["Si", 0.3128, 0.0659, 0.0168], ["Si", 0.6414, 0.2202, 0.3482], ["O", 0.4407, 0.858, 0.8455], ["O", 0.0678, 0.9376, 0.2348], ["Sn", 0.86, 0.4107, 0.4375], ["Si", 0.831, 0.1776, 0.4912], ["O", 0.1543, 0.5736, 0.8345], ["Si", 0.1428, 0.0282, 0.5129], ["O", 0.7155, 0.2272, 0.4538], ["O", 0.7482, 0.3813, 0.077], ["Si", 0.1066, 0.4345, 0.3591], ["O", 0.9026, 0.9996, 0.9796], ["O", 0.7472, 0.1657, 0.0528], ["Si", 0.6935, 0.2676, 0.1131], ["O", 0.6933, 0.7602, 0.1456], ["O", 0.0841, 0.0147, 0.8704], ["O", 0.3978, 0.3338, 0.9683], ["O", 0.0056, 0.1802, 0.9766], ["Sn", 0.9378, 0.9975, 0.3348], ["Si", 0.3487, 0.5588, 0.6247], ["O", 0.5592, 0.3196, 0.3554], ["O", 0.7915, 0.7258, 0.9622], ["O", 0.4379, 0.9745, 0.3882], ["O", 0.8589, 0.4452, 0.5884], ["Sn", 0.2142, 0.7825, 0.6137], ["Si", 0.6496, 0.7876, 0.4585], ["O", 0.1625, 0.3637, 0.4512], ["O", 0.5412, 0.7252, 0.4232], ["O", 0.5911, 0.1024, 0.3479], ["O", 0.1043, 0.351, 0.2609], ["O", 0.2955, 0.3385, 0.1773], ["O", 0.9699, 0.6812, 0.861], ["O", 0.0832, 0.0564, 0.4002], ["Si", 0.9727, 0.0757, 0.9023], ["O", 0.6331, 0.5616, 0.6726], ["O", 0.5915, 0.3532, 0.7129], ["O", 0.566, 0.4304, 0.5284], ["O", 0.2965, 0.559, 0.0158], ["O", 0.9069, 0.1166, 0.8013], ["O", 0.1055, 0.1141, 0.6011], ["O", 0.16, 0.7191, 0.2608], ["O", 0.833, 0.1823, 0.6199], ["Sn", 0.1014, 0.8244, 0.3625], ["Si", 0.1985, 0.2701, 0.2275], ["O", 0.9124, 0.3278, 0.7544], ["O", 0.2534, 0.8802, 0.734], ["Sn", 0.2841, 0.4109, 0.0395], ["O", 0.9786, 0.5328, 0.7316], ["Si", 0.7073, 0.8439, 0.2417], ["O", 0.6657, 0.5758, 0.0393], ["O", 0.2195, 0.151, 0.9624], ["O", 0.0889, 0.7129, 0.683], ["O", 0.4055, 0.5968, 0.5169], ["O", 0.268, 0.0925, 0.7372], ["O", 0.1256, 0.198, 0.7936], ["O", 0.243, 0.2791, 0.6255], ["O", 0.2428, 0.1763, 0.3033], ["O", 0.8033, 0.9312, 0.2121], ["Si", 0.2279, 0.6496, 0.3454], ["Si", 0.9517, 0.4225, 0.6754], ["Si", 0.5638, 0.978, 0.3675], ["Si", 0.8459, 0.6489, 0.8724], ["O", 0.1809, 0.7059, 0.4585], ["O", 0.8468, 0.0589, 0.4477], ["O", 0.6208, 0.9153, 0.4668], ["Si", 0.6828, 0.7054, 0.0293], ["Sn", 0.8399, 0.0546, 0.1105], ["O", 0.3564, 0.6601, 0.3304], ["Si", 0.1862, 0.1786, 0.6796], ["O", 0.7368, 0.2332, 0.8025], ["Si", 0.7263, 0.4736, 0.9853], ["O", 0.9884, 0.481, 0.3807], ["O", 0.7093, 0.2432, 0.2396], ["O", 0.6955, 0.7377, 0.5692], ["Si", 0.3314, 0.9371, 0.4477], ["Sn", 0.2906, 0.6351, 0.8766], ["O", 0.3085, 0.6621, 0.6922], ["Si", 0.4839, 0.2415, 0.9889], ["O", 0.062, 0.3794, 0.6253], ["O", 0.5495, 0.2277, 0.8795], ["O", 0.4352, 0.4871, 0.6878], ["O", 0.5662, 0.2688, 0.0852], ["O", 0.1363, 0.1952, 0.1374], ["O", 0.29, 0.9911, 0.9083], ["O", 0.5946, 0.7518, 0.754], ["Si", 0.312, 0.8717, 0.8458], ["O", 0.5994, 0.915, 0.259], ["O", 0.2787, 0.0139, 0.125], ["O", 0.7868, 0.6692, 0.7575], ["Si", 0.0538, 0.6297, 0.7742], ["O", 0.9245, 0.1112, 0.2255], ["Si", 0.849, 0.2159, 0.7426], ["Si", 0.5162, 0.7524, 0.8569], ["O", 0.9138, 0.2639, 0.4396], ["O", 0.5853, 0.7616, 0.9665], ["O", 0.2444, 0.4881, 0.5988], ["Sn", 0.1889, 0.0362, 0.2556], ["O", 0.3404, 0.838, 0.5265], ["O", 0.7295, 0.782, 0.3542], ["O", 0.7218, 0.4571, 0.3823], ["O", 0.1456, 0.3494, 0.9919], ["Si", 0.6347, 0.307, 0.8236]]}, "structure_after_r2scan": {"lattice_angstrom": [[12.508, -0.066, -0.043], [-0.066, 12.424, 0.222], [-0.043, 0.222, 12.601]], "sites_fractional": [["O", 0.2452, 0.9124, 0.3478], ["O", 0.1973, 0.5273, 0.3352], ["O", 0.8251, 0.5278, 0.9191], ["O", 0.6527, 0.4085, 0.8991], ["Si", 0.5967, 0.4413, 0.4044], ["O", 0.4541, 0.6482, 0.8555], ["Si", 0.1779, 0.3785, 0.5759], ["O", 0.9468, 0.8496, 0.3957], ["Si", 0.1176, 0.2242, 0.0146], ["O", 0.5242, 0.5375, 0.3518], ["O", 0.2741, 0.0402, 0.4998], ["O", 0.2685, 0.7772, 0.9228], ["Si", 0.4563, 0.6338, 0.403], ["O", 0.121, 0.8981, 0.5334], ["Si", 0.6804, 0.6867, 0.6859], ["O", 0.4243, 0.1195, 0.0184], ["Si", 0.5587, 0.4624, 0.652], ["Si", 0.1872, 0.0826, 0.8464], ["Si", 0.3118, 0.059, 0.0199], ["Si", 0.6383, 0.2244, 0.3482], ["O", 0.4436, 0.8647, 0.8397], ["O", 0.0618, 0.9408, 0.239], ["Sn", 0.8628, 0.4165, 0.4384], ["Si", 0.8263, 0.1768, 0.4945], ["O", 0.158, 0.5733, 0.8385], ["Si", 0.1444, 0.0278, 0.5131], ["O", 0.7098, 0.2223, 0.4553], ["O", 0.7474, 0.3836, 0.0773], ["Si", 0.1091, 0.4339, 0.3569], ["O", 0.899, 0.9957, 0.9862], ["O", 0.7456, 0.1671, 0.0579], ["Si", 0.6921, 0.2687, 0.1151], ["O", 0.6921, 0.7629, 0.1411], ["O", 0.0817, 0.0089, 0.876], ["O", 0.3948, 0.3248, 0.964], ["O", 0.006, 0.1744, 0.9778], ["Sn", 0.9356, 0.0001, 0.3406], ["Si", 0.3478, 0.5561, 0.6222], ["O", 0.559, 0.3261, 0.3572], ["O", 0.795, 0.7281, 0.9603], ["O", 0.4367, 0.9717, 0.3836], ["O", 0.8628, 0.4517, 0.587], ["Sn", 0.2153, 0.7814, 0.6153], ["Si", 0.6497, 0.7902, 0.4559], ["O", 0.1613, 0.3609, 0.4519], ["O", 0.5374, 0.7313, 0.4267], ["O", 0.5852, 0.1066, 0.3397], ["O", 0.1076, 0.3516, 0.2603], ["O", 0.2973, 0.3396, 0.1744], ["O", 0.9726, 0.68, 0.8598], ["O", 0.0823, 0.059, 0.4019], ["Si", 0.9708, 0.0699, 0.9055], ["O", 0.6296, 0.5673, 0.6765], ["O", 0.5948, 0.3536, 0.7131], ["O", 0.5713, 0.4376, 0.5289], ["O", 0.3109, 0.5553, 0.0093], ["O", 0.9051, 0.1111, 0.8034], ["O", 0.1086, 0.1103, 0.6016], ["O", 0.1529, 0.722, 0.2643], ["O", 0.8268, 0.1795, 0.6226], ["Sn", 0.0971, 0.8232, 0.3675], ["Si", 0.2005, 0.2708, 0.2272], ["O", 0.9112, 0.3237, 0.7531], ["O", 0.2521, 0.8772, 0.7358], ["Sn", 0.2869, 0.407, 0.0332], ["O", 0.9827, 0.5271, 0.7368], ["Si", 0.7036, 0.8441, 0.2377], ["O", 0.6636, 0.5778, 0.0343], ["O", 0.2178, 0.146, 0.9653], ["O", 0.0893, 0.7098, 0.6818], ["O", 0.402, 0.5943, 0.5131], ["O", 0.2677, 0.0895, 0.7432], ["O", 0.1238, 0.1936, 0.7926], ["O", 0.244, 0.2778, 0.627], ["O", 0.2459, 0.175, 0.3033], ["O", 0.8014, 0.9325, 0.2138], ["Si", 0.2267, 0.6526, 0.3464], ["Si", 0.9531, 0.4212, 0.6759], ["Si", 0.5621, 0.9799, 0.3601], ["Si", 0.8471, 0.6518, 0.8718], ["O", 0.1813, 0.7036, 0.4603], ["O", 0.8469, 0.0588, 0.4527], ["O", 0.6253, 0.9196, 0.4591], ["Si", 0.6845, 0.7088, 0.0256], ["Sn", 0.8419, 0.0568, 0.1134], ["O", 0.3551, 0.6688, 0.3289], ["Si", 0.1865, 0.1749, 0.6814], ["O", 0.7364, 0.2302, 0.8065], ["Si", 0.7236, 0.4751, 0.9834], ["O", 0.9914, 0.4822, 0.3755], ["O", 0.7086, 0.25, 0.242], ["O", 0.6988, 0.7406, 0.5663], ["Si", 0.3313, 0.9367, 0.4471], ["Sn", 0.2982, 0.6345, 0.8706], ["O", 0.3108, 0.6586, 0.6899], ["Si", 0.484, 0.2355, 0.9892], ["O", 0.0605, 0.3764, 0.6241], ["O", 0.5494, 0.2234, 0.8812], ["O", 0.4347, 0.4826, 0.6853], ["O", 0.5647, 0.2661, 0.0853], ["O", 0.1361, 0.1942, 0.1398], ["O", 0.2877, 0.9866, 0.9127], ["O", 0.5994, 0.7625, 0.7484], ["Si", 0.3144, 0.8721, 0.8459], ["O", 0.5962, 0.9164, 0.2536], ["O", 0.2748, 0.0085, 0.1292], ["O", 0.7884, 0.6737, 0.7567], ["Si", 0.0558, 0.6265, 0.7767], ["O", 0.9227, 0.1158, 0.2286], ["Si", 0.8458, 0.2116, 0.7439], ["Si", 0.5211, 0.7597, 0.8505], ["O", 0.9089, 0.2668, 0.4434], ["O", 0.5895, 0.7684, 0.9601], ["O", 0.2407, 0.488, 0.5988], ["Sn", 0.1855, 0.0376, 0.256], ["O", 0.3414, 0.8369, 0.529], ["O", 0.7254, 0.7791, 0.3506], ["O", 0.7244, 0.4626, 0.382], ["O", 0.147, 0.3465, 0.9876], ["Si", 0.6353, 0.305, 0.8253]]}, "run_times": ["r²SCAN and HSE06 on the channel's crystal in our DFT code (8 atoms): 8 s on 16 vCPUs (Intel Xeon).", "melt, quench and vibrations of the glass with PET-MAD, 6 runs (120 atoms): 2,360 to 2,807 s each on 4 vCPUs (AMD EPYC).", "r²SCAN relaxation of the glass in our DFT code, 6 runs (120 atoms): 118 to 1,053 s each on 16 vCPUs (AMD EPYC, Intel Xeon).", "levels of the glass in our DFT code, once with HSE06 and twice with dielectric-dependent PBE0, 6 runs (120 atoms): 264 to 503 s each on 16 vCPUs (AMD EPYC, Intel Xeon).", "melt and quench of the insulator on the channel with PET-MAD, 10 runs (285 atoms): 731 to 1,757 s each on 16 vCPUs (AMD EPYC, Intel Xeon).", "r²SCAN relaxation of the stack in our DFT code, 10 runs (381 atoms): 177 to 493 s each on 16 vCPUs (AMD EPYC, Intel Xeon)."]}